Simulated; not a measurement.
{"formula": "Zn3B7O13Cl", "space_group": "R3c", "property": "dielectric response", "method": {"name": "r²SCAN perturbation theory, at 0 K", "program": "dft", "known_error": "In our tests against measurements, in r²SCAN, electronic permittivities of main-group and closed-shell compounds were typically 4% too high (65 crystals), and static ones under 20 were 4% off (85, mostly measured at room temperature)."}, "notes": ["The indices and the reflectance, at normal incidence, hold well below the gap and above the vibrations, and the polarisability is by Clausius and Mossotti's relation. A single permittivity is a mean over directions, and the single index and the reflectance follow from the mean electronic permittivity. The principal indices are listed lowest first, and the birefringence is their spread.", "Tensors have x along a and y in the plane of a and b, and a Born tensor is that of the atom at its site's listed position, with a row for each direction of the field. An element's sites are numbered in the structure's order.", "The listed frequencies are harmonic, at Γ and transverse, with each degenerate set given once. Stability away from Γ wasn't calculated.", "The static permittivity is for a cell that keeps its shape, so it leaves out any part from a piezoelectric strain.", "The remaining notes are on the crystal's structure and ground state.", "The gap in r²SCAN is typically 20 to 30% too narrow, by our tests."], "values": {"static_permittivity": 7.83, "electronic_permittivity": 3.09, "ionic_permittivity": 4.73, "refractive_index": 1.76, "principal_refractive_indices": [1.732, 1.772, 1.772], "birefringence": 0.04, "reflectance_below_the_gap": 0.076, "electronic_polarisability_Å3_per_formula_unit": 21.6, "static_permittivity_tensor": [[8.34, 0, 0], [0, 8.34, 0], [0, 0, 6.8]], "electronic_permittivity_tensor": [[3.14, 0, 0], [0, 3.14, 0], [0, 0, 3.0]], "born_charges_e": [{"site": "Zn", "mean": 2.33, "tensor": [[2.35, -0.08, 0.15], [-0.1, 2.45, 0.07], [0.21, 0.1, 2.2]]}, {"site": "B1", "mean": 2.38, "tensor": [[2.79, -0.03, 0], [0.03, 2.79, 0], [0, 0, 1.58]]}, {"site": "B2", "mean": 2.49, "tensor": [[2.59, 0.03, -0.05], [0.1, 2.36, 0.1], [0.01, -0.11, 2.52]]}, {"site": "B3", "mean": 2.45, "tensor": [[2.35, -0.03, -0.1], [-0.03, 2.61, 0.19], [-0.01, 0.11, 2.38]]}, {"site": "O1", "mean": -1.9, "tensor": [[-2.15, -0.03, 0], [0.03, -2.15, 0], [0, 0, -1.4]]}, {"site": "O2", "mean": -1.77, "tensor": [[-1.65, 0.11, 0.36], [0.12, -2.51, 0.17], [0.39, 0.05, -1.15]]}, {"site": "O3", "mean": -1.77, "tensor": [[-2.12, -0.24, -0.24], [-0.19, -1.2, 0.11], [-0.25, 0.11, -1.98]]}, {"site": "O4", "mean": -1.77, "tensor": [[-1.3, -0.32, 0.38], [-0.23, -1.72, 0.11], [0.37, 0.03, -2.28]]}, {"site": "O5", "mean": -1.75, "tensor": [[-1.77, 0.07, 0.57], [0.17, -2.05, -0.21], [0.56, -0.18, -1.44]]}, {"site": "Cl", "mean": -1.1, "tensor": [[-1.19, 0, 0], [0, -1.19, 0], [0, 0, -0.93]]}], "infrared_active_frequencies_cm-1": [91, 108, 132, 147, 158, 163, 170, 171, 180, 187, 189, 200, 207, 211, 219, 235, 249, 301, 341, 355, 356, 371, 389, 399, 433, 453, 460, 466, 496, 522, 532, 552, 560, 583, 604, 612, 627, 627, 646, 664, 671, 708, 725, 750, 793, 795, 801, 851, 858, 883, 910, 934, 943, 946, 959, 979, 994, 996, 1017, 1059, 1059, 1073, 1078, 1081, 1125, 1137, 1169, 1191, 1378, 1389], "permittivity_that_each_adds": [0.0, 0.46, 0.02, 0.0, 0.0, 0.03, 0.07, 0.18, 0.81, 0.01, 0.0, 0.63, 0.24, 0.48, 0.01, 0.03, 0.03, 0.0, 0.01, 0.0, 0.0, 0.0, 0.0, 0.01, 0.02, 0.02, 0.0, 0.0, 0.0, 0.01, 0.02, 0.01, 0.02, 0.01, 0.0, 0.03, 0.04, 0.01, 0.01, 0.07, 0.0, 0.08, 0.02, 0.0, 0.01, 0.01, 0.01, 0.04, 0.01, 0.16, 0.17, 0.13, 0.0, 0.06, 0.12, 0.07, 0.14, 0.21, 0.02, 0.0, 0.01, 0.01, 0.0, 0.01, 0.0, 0.03, 0.02, 0.05, 0.06, 0.0], "other_optical_frequencies_cm-1": [123, 154, 185, 200, 236, 293, 318, 376, 445, 495, 523, 539, 576, 622, 678, 740, 764, 948, 956, 1019, 1057, 1125, 1182, 1197], "highest_polar_longitudinal_frequency_cm-1": 1415}, "structure": {"cell": {"a": 8.532, "c": 20.976}, "sites": [["Zn", "18b", 0.041, 0.5198, 0], ["B", "6a", 0, 0, 0.1094], ["B", "18b", 0.0042, 0.5017, 0.2564], ["B", "18b", 0.102, 0.2043, 0.4781], ["O", "6a", 0, 0, 0.4955], ["O", "18b", -0.0005, 0.16, 0.612], ["O", "18b", 0.023, 0.2213, 0.9187], ["O", "18b", 0.0261, 0.4373, 0.6947], ["O", "18b", 0.0704, 0.3755, 0.1371], ["Cl", "6a", 0, 0, 0.2747]], "relaxed_in": "r²SCAN", "starting_structure": "a calculated one from the Materials Project"}, "ground_state": {"method": "r²SCAN", "program": "dft", "energy_above_hull_meV_per_atom": 0, "magnetic_order": "none"}, "notes_on_the_results": {"notes": ["Of the 4.73 that the ions add to the mean permittivity, 0.81 comes from the vibration at 180 cm⁻¹ (kinetic energy 82% Cl and 16% Zn), 0.63 from that at 200 cm⁻¹ (42% Zn, 39% O and 10% B) and 0.48 from that at 211 cm⁻¹ (50% Zn, 38% O and 12% B). The lowest vibration that adds 0.1 or more is at 108 cm⁻¹ (92% Zn), and adds 0.46. The polar vibrations' mean frequency, weighted by what each adds and taken over inverse squares, is 206 cm⁻¹.", "The lowest optical vibration's kinetic energy is 88% Zn, and the highest one's 73% B and 27% O."]}, "run_times": {"this_property": ["r²SCAN DFPT Γ-point phonons, permittivity and Born charges with their ground state (48 atoms, 3×3×3 k-mesh, further k-points of its own for the field's response): 3.5 min on 16 vCPUs (Intel Xeon)."]}}